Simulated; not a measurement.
{"formula": "Mg2SeS", "space_group": "R-3m", "property": "point defect", "of": {"defect": "Yb on Mg's site"}, "method": {"name": "r²SCAN supercell at one k-point, searched from several starting structures in PBEsol, corrected for its size, and set against HSE06's band edges", "program": "VASP 6.6.1, with our DFT code for the band edges and the permittivity, and pydefect 0.10.1 for the correction", "known_error": "Levels of a 4f shell weren't checked against measurement, but in r²SCAN Eu's lay 1.1 and 2.9 eV nearer the valence band, in two crystals, than an empirical model of spectra puts them; formation energies were 0.5 eV off for Schottky and Frenkel pairs, nearly all in halides, and a like calculation of neutral oxygen vacancies was 0.8 eV off."}, "notes": ["Charges from +2 to −2 were calculated, in a supercell of 48 atoms whose images lie 10.0 Å apart. There, at one mean-value k-point, away from Γ, VASP relaxed 16 defect structures with PBEsol, and then, with r²SCAN, the best at each charge that the defect held. A relaxation stops, often at its first step in the second functional, once it is predicted to gain under 4 meV more in the first or 8 meV in the second, and that gain is counted. One that runs out of steps may have up to 50 meV left. The size correction (after Kumagai and Oba) uses a static permittivity of 15.9 to 16.1 by axis.", "Aligned by the mean electrostatic potential, HSE06's valence-band top lies 0.35 eV below r²SCAN's, and its conduction-band bottom 0.08 eV below r²SCAN's, whose gap is 2.62 eV with the supercell's settings. Unless it is said below, a deep level stays put while those edges move, so its depth changes by that edge's shift.", "Where Yb has a partly filled d or f shell, its levels are less sure, since r²SCAN misplaces such a shell. Spin–orbit coupling is left out, though it is strong in the f shell of Yb.", "The remaining notes are on the crystal's structure and ground state.", "The gap in r²SCAN is typically 20 to 30% too narrow, by our tests."], "caution": "Some of these results are doubtful; see the notes after them.", "structure": {"cell": {"a": 3.775, "c": 18.497}, "sites": [["Mg", "6c", 0, 0, 0.2469], ["Se", "3a", 0, 0, 0], ["S", "3b", 0, 0, 0.5]], "relaxed_in": "r²SCAN", "starting_structure": "a calculated one from the Alexandria database"}, "values": {"host_band_gap_eV": 2.89, "stable_charges": [1, 0], "transition_levels": [{"charges": "+1/0", "above_valence_band_eV": 1.27, "below_conduction_band_eV": 1.62}], "formation_energy_with_fermi_level_at_valence_band_top_eV": {"+2": -0.27, "+1": -0.82, "0": 0.45}, "formation_energy_with_fermi_level_in_mid_gap_eV": 0.45, "growth_for_these_energies": {"favours_the_defect": "most", "chemical_potentials_from_elements_at_0_K_eV": {"Yb": -1.58, "Mg": 0.0}, "in_equilibrium_with": ["the phases into which the crystal would decompose, in its place", "solid MgSe from the Materials Project", "solid YbSe from the Materials Project"]}, "unpaired_electrons": {"+1": 1, "0": 0}, "capture_of_a_carrier": {"charge_before": 1, "captures": "electron", "zero_phonon_line_eV": 1.62, "relaxation_energy_eV": 0.37, "mean_phonon_energy_meV": 35, "huang_rhys_factor": 10.5, "classical_barrier_to_nonradiative_capture_eV": 1.06, "emission_peak_if_radiative_eV": 1.25, "emission_width_at_300_K_eV": 0.35}}, "ground_state": {"method": "r²SCAN", "program": "our DFT code", "energy_above_hull_meV_per_atom": 19, "magnetic_order": "none"}, "notes_on_the_results": {"notes": ["At a charge of 0, it has 3 S at 2.74 Å and 3 Se at 2.84 Å, where Mg had 3 S at 2.64 Å and 3 Se at 2.70 Å. At a charge of +1, with one unpaired electron and 74% of the atoms' spin on one Yb, it has 3 S at 2.70 Å and 3 Se at 2.75 Å, where Mg had 3 S at 2.64 Å and 3 Se at 2.70 Å.", "These energies put the crystal 19 meV per atom above its competing phases of other formulas, which is within the functional's error, so it is taken as level with them, which narrows the chemical potentials' range or fixes them.", "At a charge of +1 the defect can capture an electron from the conduction-band bottom, which frees 1.62 eV. The atoms then move, by 1.5 amu^½ Å in mass-weighted distance, and give 0.37 eV to phonons, so the emission peaks at 1.25 eV. Of that relaxation, 0.23 eV is the correction for the cell's size, mostly for the ions' polarisation beyond it. The motion and its forces are only those within the cell. By the forces that set off that motion, the phonons' mean energy is 35 meV, and so the Huang–Rhys factor is 11. That makes the band 0.27 eV wide at half its height in the cold, and 0.35 eV at 300 K. The two states' parabolas cross 1.1 eV up, which is the classical barrier to capture without light. Any error in HSE06's gap passes into these energies. Stiff modes rule the phonons' mean energy, so the Huang–Rhys factor is a lower bound. This isn't the light of a transition within Yb's own d or f shells, which wasn't calculated. In our tests in GaN, this method's emission peaks were 0.15 to 0.9 eV too low.", "With the Fermi level less than 0.82 eV above the valence-band top its energy is below zero, so it would form until it had pushed the Fermi level back.", "At a charge of +2, where it isn't stable, the last carriers may be the band's own, which only so small a cell holds near the defect. An electron that might trap itself beside it wasn't sought. Only the nearest neighbours are listed, so longer bonds may be left out. HSE06 often makes so wide a gap too narrow, by a few tenths of an eV or, in the widest, by over 2 eV, so levels may lie further from one edge or both than is given, and one just inside the true gap may be missed. The edges' error also passes into the formation energies of charged states, and of those with a shallow or localised carrier."]}, "run_times": {"this_property": ["Our DFT code, r²SCAN single point (4 atoms, 108 k-points): 4 s on 4 vCPUs (Intel Xeon).", "Our DFT code, HSE06 single point (4 atoms, 108 k-points): 10 s on 16 vCPUs (Intel Xeon).", "Our DFT code, r²SCAN single point with band energies (4 atoms, 256 k-points, bands at 4 k-points): 6 s on 4 vCPUs (Intel Xeon).", "Our DFT code, r²SCAN DFPT Γ-point phonons, permittivity and Born charges with their ground state (4 atoms, 108 k-points, further k-points of its own for the field's response): 18 s on 4 vCPUs (AMD EPYC).", "pydefect, finite-size charge corrections, 16 runs: 1 to 3 s each on 4 vCPUs (AMD EPYC), summing to 41 s.", "Its runs, timed or not, include those on the perfect crystal, and any on an element, but not those behind its hull of competing phases."]}}